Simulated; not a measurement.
{"formula": "Ti4CrGe3", "space_group": "I4/mcm", "property": "Bader charges", "method": {"name": "r²SCAN, with Bader's analysis of the density", "program": "our DFT code", "known_error": "In our tests on over 100 crystals, our DFT code's and VASP's mean charges of an element differed by 0.01 e in the median, and by about 0.3 e at most, in perchlorates, where our DFT code's match a calculation with all the electrons."}, "notes": ["Sites are numbered by element in the order of the structure's list, and are given only where an element's atoms differ by 0.05 e or more.", "A Bader charge is not an oxidation state: in a salt it's usually smaller, and in an alloy it also counts how the atoms share the space.", "Our own script averages the atoms' charges, and gives any maximum of the density on a bond between two like atoms of a non-metal or metalloid to those atoms.", "Electrons between the atoms, as in an electride, count as an atom's unless the density has a maximum there.", "The remaining notes are on the crystal's structure and ground state.", "r²SCAN puts the magnetic metals Cr, Fe and Co too low in energy beside many of their compounds, so one that has been made can seem unstable, most of all where that element is among its competing phases.", "r²SCAN can give a metal moments that are too large, or that the real one lacks, and can choose the wrong order."], "values": {"mean_charges_e": {"Ti": 1.12, "Cr": 0.33, "Ge": -1.6}, "charges_of_unlike_sites_e": {"Ge1": -1.51, "Ge2": -1.65}, "mean_basin_volumes_Å3": {"Ti": 11.5, "Cr": 13.1, "Ge": 21.3}}, "structure": {"cell": {"a": 9.926, "c": 4.995}, "sites": [["Ti", "16k", 0.0803, 0.2208, 0], ["Cr", "4b", 0, 0.5, 0.25], ["Ge", "4a", 0, 0, 0.25], ["Ge", "8h", 0.1582, 0.6582, 0]], "relaxed_in": "r²SCAN", "starting_structure": "a calculated one from the Alexandria database"}, "ground_state": {"method": "r²SCAN", "program": "our DFT code", "energy_above_hull_meV_per_atom": 21, "magnetic_order": "antiferromagnetic"}, "run_times": {"this_property": ["Our DFT code, r²SCAN single point with Bader charges (32 atoms, 180 k-points, spin-polarised): 91 s on 16 vCPUs (AMD EPYC)."]}}